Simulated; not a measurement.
{"formula": "MgMnTi2O6", "space_group": "R3", "property": "lattice thermal conductivity", "of": {"temperature_K": 600}, "method": {"name": "the phonons' Boltzmann equation with three-phonon, four-phonon and isotope scattering but none by spins, and wave-like tunnelling between branches, on forces from r²SCAN+U", "program": "The DFT code, phono3py 4.13 and FourPhonon 1.3, with our own scripts for the force constants", "known_error": "In our test of r²SCAN near 300 K on 7 crystals with such strongly damped phonons, it was typically a factor of 1.4 from the measured value, and mostly too low. None of those was a metal or a magnet, or held hydrogen."}, "notes": ["The crystal is taken as perfectly ordered, and any mixing of its elements on one kind of site, as in a solid solution, would usually lower the conductivity, and greatly if their masses differ widely.", "The conductivity is a mean over directions, for the perfect lattice as it is at 0 K, whether or not that survives to this temperature.", "The force constants were fitted to the forces in 70 randomly displaced supercells, with Born charges found by perturbation theory with PBEsol+U, on the crystal as relaxed in that, with a U of 3.9 eV on Mn.", "The strongest bonds set the cubic forces' share, which says little of a loosely held atom.", "The carriers' medians are weighted by the heat that each mode carries, and that of the free path needn't be the product of the other two. These medians follow whichever modes still carry the heat, so more scattering can raise them.", "Branches are counted from the lowest at each wavevector.", "The phonons' mesh has 1,089 wavevectors, and a listed mode's share of the heat is that of all its equivalent wavevectors together. The modes nearest Γ also stand for the longer waves that the mesh misses, so their shares, and those of the lowest frequencies, depend on the mesh.", "Tunnelling between branches is in the conductivity, and is left out of the shares of the heat and of the medians.", "An element's sites are numbered in the order in which the structure lists them.", "The heat capacity and the diffusivity too are the vibrations' alone.", "Wavevectors q are in the reciprocal axes of the conventional cell.", "The remaining notes are on the crystal's structure and ground state.", "In our tests on oxides of divalent Mn or Ni, the gap in r²SCAN with a U was mostly too narrow, by up to 1.8 eV.", "r²SCAN+U can choose the wrong magnetic order, or give one to a crystal that really has none."], "caution": "Some of these results are doubtful; see the notes after them.", "values": {"conductivity_W_per_m_K": 4.2, "conductivity_by_axis_W_per_m_K": {"a": 4.5, "b": 4.5, "c": 3.8}, "isotopically_pure_conductivity_W_per_m_K": 4.3, "conductivity_in_100_nm_grains_W_per_m_K": 3.4, "conductivity_by_axis_within_one_100_nm_grain_W_per_m_K": {"a": 3.6, "b": 3.6, "c": 3.0}, "frequency_below_which_heat_is_carried_in_100_nm_grains_cm-1": {"50%": 95, "90%": 308}, "percent_of_heat_by_the_lowest_three_branches_in_100_nm_grains": 80, "lattice_thermal_diffusivity_mm2_per_s": 1.2, "isochoric_heat_capacity_MJ_per_m3_K": 3.62, "heat_carriers": {"median_free_path_nm": 22, "median_speed_km_per_s": 4.3, "median_lifetime_ps": 4.1, "percent_of_heat_capacity_that_carries_half_the_heat": 0.4}, "frequency_below_which_heat_is_carried_cm-1": {"50%": 81, "90%": 252}, "percent_of_heat_by_frequency_cm-1": {"0 to 50": 13, "50 to 100": 49, "100 to 150": 21, "150 to 200": 5, "200 to 250": 2, "250 to 300": 2, "300 to 350": 2, "350 to 400": 1, "over 400": 5}, "percent_of_heat_by_branch": {"1": 22, "2": 32, "3": 30, "4": 1, "5": 2, "6": 2, "7 to 30": 11}, "modes_that_carry_the_most_heat": [{"branch": 3, "at": "q = (1/11, 0, 0)", "equivalent_wavevectors": 6, "frequency_cm-1": 60, "speed_km_per_s": 8.7, "lifetime_ps": 12, "percent_of_heat": 9.7}, {"branch": 2, "at": "q = (1/11, 0, 1/3)", "equivalent_wavevectors": 6, "frequency_cm-1": 50, "speed_km_per_s": 4.7, "lifetime_ps": 22, "percent_of_heat": 4.9}, {"branch": 3, "at": "q = (0, 0, 1/3)", "equivalent_wavevectors": 2, "frequency_cm-1": 62, "speed_km_per_s": 7.6, "lifetime_ps": 14, "percent_of_heat": 3.8}, {"branch": 1, "at": "q = (0, 1/11, 1/3)", "equivalent_wavevectors": 6, "frequency_cm-1": 48, "speed_km_per_s": 4.7, "lifetime_ps": 15, "percent_of_heat": 3.6}, {"branch": 2, "at": "q = (1/11, 0, 0)", "equivalent_wavevectors": 6, "frequency_cm-1": 32, "speed_km_per_s": 4.6, "lifetime_ps": 15, "percent_of_heat": 3.3}, {"branch": 1, "at": "q = (1/11, 0, 0)", "equivalent_wavevectors": 6, "frequency_cm-1": 28, "speed_km_per_s": 4.2, "lifetime_ps": 15, "percent_of_heat": 2.9}, {"branch": 3, "at": "q = (1/11, 0, 1/3)", "equivalent_wavevectors": 6, "frequency_cm-1": 84, "speed_km_per_s": 7.8, "lifetime_ps": 4.3, "percent_of_heat": 2.7}, {"branch": 2, "at": "q = (0, 1/11, 1/3)", "equivalent_wavevectors": 6, "frequency_cm-1": 50, "speed_km_per_s": 4.7, "lifetime_ps": 11, "percent_of_heat": 2.6}], "heat_capacity_weighted_anharmonic_linewidth_percent_of_frequency": 5.0, "cubic_forces_at_classical_thermal_displacements_percent_of_harmonic": 20, "four_phonon_percent_of_heat_carrying_phonons_scattering": 9, "tunnelling_percent_of_conductivity": 20}, "structure": {"cell": {"a": 5.108, "c": 14.042}, "sites": [["Mg", "3a", 0, 0, 0], ["Mn", "3a", 0, 0, 0.2847], ["Ti", "3a", 0, 0, 0.4978], ["Ti", "3a", 0, 0, 0.7901], ["O", "9b", 0.0157, 0.6499, 0.067], ["O", "9b", 0.0511, 0.3511, 0.5579]], "relaxed_in": "r²SCAN+U (U = 1.7 eV on Mn and 1.4 eV on Ti)", "starting_structure": "a calculated one from the Materials Project"}, "ground_state": {"method": "r²SCAN+U", "program": "dft", "energy_above_hull_meV_per_atom": 3, "magnetic_order": "antiferromagnetic"}, "notes_on_the_results": {"notes": ["The forces are those of the antiferromagnetic state that was calculated, at 0 K. Its spins then have less symmetry than the crystal, so the fit averages the force constants over their domains, and misses the harmonic forces by 0.7%. Heat that the spins carry is left out, and so is their scattering of phonons. That scattering would lower the lattice's part, above all where the spins are disordered. In our test at 300 K, MnF₂, MnO and MnTe, and NiO and Fe₂O₃ with a U, came out at 0.7 to 1.4 times their measured conductivities, but Cr₂O₃ at 3.4 times.", "The conductivity would be 8% higher without four-phonon scattering, and unchanged in the relaxation-time approximation.", "Our own correction for the longest sound waves, which phono3py's mesh samples poorly, gives 13% of the conductivity.", "The grains' walls are taken to scatter every phonon. The conductivity in grains includes 0.85 W/(m K) of tunnelling, which was calculated again with the walls' scattering added to the modes' widths. The values by axis within one grain include tunnelling.", "Tunnelling isn't calculated again for the mean values without four-phonon scattering and with one isotope of each element, but is held at 0.85 W/(m K).", "By the fitted force constants, the lowest optical mode at Γ is 184 cm⁻¹, moving the atoms mostly along c, with 61% of its kinetic energy on Mn, 19% on Ti (15% on Ti2) and 12% on O; and the lowest mode of the waves that double the cell, at q = (0, 0, 3/2), is 122 cm⁻¹, moving the atoms mostly perpendicular to c, with 51% of its kinetic energy on Ti (29% on Ti1 and 22% on Ti2), 32% on O (19% on O2 and 13% on O1) and 17% on Mn. A mode can be low because its atoms are heavy, so these shares needn't show which atom is held most loosely.", "At 600 K its phonons are strongly damped. Heat then also shifts their frequencies, which is left out, and can change the value by a third or more.", "A separate calculation of its harmonic spectrum, by frozen waves, found no imaginary mode at its own wavevectors."]}, "run_times": {"this_property": ["Drawing of randomly displaced supercells: 2 s on 4 vCPUs (AMD EPYC).", "r²SCAN+U single point, 74 runs (spin-polarised): from 11 s (60 atoms, 6 k-points) to 53 s (100 atoms, 2×2×2 k-mesh) on 16 vCPUs, summing to 32 min.", "PBEsol+U single point, 2 runs (20 atoms, spin-polarised): 23 s (48 k-points) and 3.2 min (192 k-points) on 4 vCPUs.", "PBEsol+U relaxation (20 atoms, 48 k-points, spin-polarised, 6 steps): 37 s on 4 vCPUs (Intel Xeon Platinum 8488C).", "PBEsol+U single point with band energies, 2 runs (20 atoms, 192 k-points, spin-polarised): 86 s (bands at 15 k-points) and 3.2 min (bands at 134 k-points) on 4 vCPUs (Intel Xeon).", "PBEsol+U single point with band energies (20 atoms, 192 k-points, bands at 60 k-points, spin-polarised): 21 s on 16 vCPUs (Intel Xeon 6975P-C).", "PBEsol+U DFPT permittivity and Born charges with their ground state (20 atoms, 72 k-points, further k-points of its own for the field's response, spin-polarised): 65 s on 16 vCPUs (AMD EPYC).", "phono3py and FourPhonon, phonon Boltzmann transport with three-phonon scattering and randomly sampled four-phonon processes, after a fit of force constants to given forces (10 atoms, 1,089 three-phonon q-points): 4.8 min on 16 vCPUs (AMD EPYC).", "Together these used 11 vCPU-hours."]}}